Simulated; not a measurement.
{"formula": "Nb2V3W6", "space_group": "C2/m", "property": "magnetic moments under pressure", "method": {"name": "r²SCAN, from cells of slightly less and more volume with the shape and atoms relaxed, at 0 K", "program": "dft", "known_error": "In our tests of r²SCAN on three strongly magnetic metals, the net moment's fall with pressure was within 12% of the measured one in two of them, but three times too small in YFe₂, and in 29 crystals whose d ln m/d ln V was 1 or more, another meta-GGA found no magnetic order in half, and typically differed by a factor of two in the rest."}, "notes": ["The values leave out spin–orbit coupling.", "The remaining notes are on the crystal's structure and ground state.", "r²SCAN can give a metal moments that are too large, or that the real one lacks, and can choose the wrong order."], "caution": "Some of these results are doubtful; see the notes after them.", "values": {"log_moment_slope_with_log_volume": null, "hydrostatic_bulk_modulus_GPa": 241}, "structure": {"cell": {"a": 28.283, "b": 4.428, "c": 2.738, "beta": 93.65}, "sites": [["Nb", "4i", 0.4536, 0, 0.6329], ["V", "2a", 0, 0, 0], ["V", "4i", 0.1835, 0, 0.4549], ["W", "4i", 0.0942, 0, 0.7279], ["W", "4i", 0.272, 0, 0.184], ["W", "4i", 0.3606, 0, 0.9094]], "relaxed_in": "r²SCAN", "starting_structure": "a calculated one from the Alexandria database"}, "ground_state": {"method": "r²SCAN", "program": "dft", "energy_above_hull_meV_per_atom": 40, "magnetic_order": "antiferromagnetic", "kind_of_order_is_decided_in_this_method": false}, "notes_on_the_results": {"notes": ["With 2% less and more volume (steps of 0.02 in ln V), and the shape and atoms relaxed, in the same magnetic order, the pressure changes by +4.89 and −4.73 GPa, which is a bulk modulus of 241 GPa. Each 1% of volume changes a by 0.38%, b by 0.31% and c by 0.31%, and the angles too.", "The integral of the spin density's size, which is 0.12 μB per atom, changes by −34.83% when squeezed and by +14.68% when stretched. Those make no single slope, as where the spin state changes. The squeezed side alone gives a d ln m/d ln V of 17.41 and the stretched side 7.34, and neither counts as a result.", "The remaining notes are on the crystal's structure and ground state.", "The magnetic order is undecided, since the lowest states are too close to rank with confidence."]}, "run_times": {"this_property": ["r²SCAN relaxation in a fixed cell, 11 runs (22 atoms, 252 k-points, spin-polarised): from 57 s (3 steps) to 4.0 min (5 steps) on 16 vCPUs, summing to 29 min."]}}